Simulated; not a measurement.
{"formula": "Sr2MgBiSb", "space_group": "Cmc2_1", "property": "electronic permittivity and Born charges", "method": {"name": "HSE06 perturbation theory, with the ions held, on the structure from r²SCAN+rVV10", "program": "dft", "known_error": "In our tests of HSE06 on 19 crystals without moments, the electronic permittivity was typically 2% from the measured one, and at worst 35% too low."}, "notes": ["The indices and the reflectance, at normal incidence, hold well below the gap and above the vibrations, and the polarisability is by Clausius and Mossotti's relation. A single permittivity is a mean over directions, and the single index and the reflectance follow from the mean electronic permittivity. The principal indices are listed lowest first, and the birefringence is their spread.", "Tensors have x along a and y in the plane of a and b, and a Born tensor is that of the atom at its site's listed position, with a row for each direction of the field. An element's sites are numbered in the structure's order.", "The structure's stability wasn't tested in HSE06.", "The values leave out spin–orbit coupling.", "The remaining notes are on the crystal's structure and ground state.", "Without spin–orbit coupling, the gap in r²SCAN+rVV10 of a compound of Pb, Bi or Po can be far wider than the real one, as it is in PbTe and Bi₂Te₃.", "With spin–orbit coupling a gap in r²SCAN+rVV10 is usually too narrow, so it needn't be nearer the real one than the gap without."], "caution": "Some of these results are doubtful; see the notes after them.", "structure": {"cell": {"a": 4.802, "b": 17.878, "c": 8.069}, "sites": [["Sr", "4a", 0, 0.0297, 0], ["Sr", "4a", 0, 0.2056, 0.3367], ["Mg", "4a", 0, 0.4046, 0.1571], ["Bi", "4a", 0, 0.4336, 0.7879], ["Sb", "4a", 0, 0.1708, 0.7431]], "relaxed_in": "r²SCAN+rVV10", "starting_structure": "a calculated one from the Open Quantum Materials Database"}, "values": {"electronic_permittivity": 9.01, "refractive_index": 3.0, "principal_refractive_indices": [2.972, 3.005, 3.027], "birefringence": 0.054, "reflectance_below_the_gap": 0.25, "electronic_polarisability_Å3_per_formula_unit": 30.1, "electronic_permittivity_tensor": [[9.16, 0, 0], [0, 8.84, 0], [0, 0, 9.03]], "born_charges_e": [{"site": "Sr1", "mean": 1.98, "tensor": [[2.27, 0, 0], [0, 1.36, -0.18], [0, -0.07, 2.31]]}, {"site": "Sr2", "mean": 2.42, "tensor": [[2.36, 0, 0], [0, 3.08, -0.43], [0, -0.47, 1.81]]}, {"site": "Mg", "mean": 1.71, "tensor": [[1.96, 0, 0], [0, 1.44, -0.09], [0, 0.23, 1.73]]}, {"site": "Bi", "mean": -2.92, "tensor": [[-3.13, 0, 0], [0, -2.59, 0.45], [0, 0.17, -3.04]]}, {"site": "Sb", "mean": -3.19, "tensor": [[-3.46, 0, 0], [0, -3.29, -0.26], [0, -0.05, -2.81]]}]}, "ground_state": {"method": "r²SCAN+rVV10", "program": "dft", "energy_above_hull_meV_per_atom": 1, "magnetic_order": "none"}, "notes_on_the_results": {"notes": ["Those differ slightly, which adds to the error of any difference between the runs, and can by itself fail a check.", "The field's first k-mesh was too coarse, so HSE06's response is from a finer one.", "Where the gap without exact exchange is narrow or closed, as it is here, HSE06's electronic permittivity can be far off."]}, "run_times": {"this_property": ["HSE06 single point (10 atoms, 24 k-points): 27 s on 16 vCPUs (AMD EPYC).", "HSE06 DFPT permittivity and Born charges with their ground state (10 atoms, 24 k-points): 23 min on 32 vCPUs (AMD EPYC).", "r²SCAN DFPT permittivity and Born charges with their ground state (10 atoms, 24 k-points): 57 s on 16 vCPUs (AMD EPYC).", "r²SCAN DFPT permittivity and Born charges with their ground state (10 atoms, 80 k-points, further k-points of its own for the field's response): 59 s on 16 vCPUs (AMD EPYC).", "HSE06 DFPT permittivity and Born charges with their ground state (10 atoms, 135 k-points, further k-points of its own for the field's response): 5.0 min on 32 vCPUs (AMD EPYC).", "Together these used 15 vCPU-hours."]}}